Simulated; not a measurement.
{"formula": "C8H11Br3Ti", "space_group": "P-1", "property": "orbital make-up of the electronic states", "method": {"name": "r²SCAN+rVV10, with Löwdin's projections of the states", "program": "our DFT code", "known_error": "In our tests on 61 crystals, our DFT code and VASP agreed within 0.05 eV on a centre and 1 point on a share nine times in ten, but another choice of orbitals often changes a share by 10 to 60% of itself, and typically moves a centre by 0.1 eV, or by 0.3 for an early metal's d and 0.7 for a metal's p."}, "notes": ["Our DFT code projects the states on free atoms' orbitals, made orthogonal by Löwdin's method, and our own script averages over energy, so counts and shares are approximate.", "A shell's centre is the mean energy of the middle 80% of its filled states, over all its element's atoms, and its marks are the means around their 10% and 90% points. Its count includes its share of the bonds, so a formally empty shell has one too.", "Energies are from the valence-band top, and states are counted down to −12 eV, or −17 for Ti 3d, C 2p and Br 4p. A shell may have gaps between its marks, so its centre is a mean and needn't be a level. Weight in a distant band can pull a mark far out, and the centre too.", "The shares of the highest filled and the lowest empty state are means over any states that are degenerate with them. Those within 0.3 eV can differ, since a flatter band nearby can outweigh that state.", "The rest of the states lies in shells that aren't named, such as most elements' outer s, or in no orbital, as between the atoms. Most metals' empty p shells aren't projected on, so their neighbours' counts and shares take in part of that weight.", "These states are calculated without spin–orbit coupling, which would split Br 4p.", "The remaining notes are on the crystal's structure and ground state.", "In a crystal of molecules, the gap in r²SCAN+rVV10 was typically 35 to 45% narrower than by G₀W₀ in our tests."], "values": {"filled_shells": {"Ti 3d": {"electrons_per_atom": 2.5, "centre_eV": null, "lower_mark_eV": null, "upper_mark_eV": -0.3}, "C 2p": {"electrons_per_atom": 3.2, "centre_eV": null, "lower_mark_eV": null, "upper_mark_eV": -1.4}, "H 1s": {"electrons_per_atom": 0.7, "centre_eV": -4.91, "lower_mark_eV": -9.9, "upper_mark_eV": -2.5}, "Br 4p": {"electrons_per_atom": 5.4, "centre_eV": -1.79, "lower_mark_eV": -2.8, "upper_mark_eV": -0.7}}, "shares_within_0.3_eV_of_the_valence_band_top_percent": {"C 2p": 52, "Br 4p": 31, "Ti 3d": 10, "H 1s": 5, "the rest": 1}, "shares_within_0.3_eV_of_the_conduction_band_bottom_percent": {"Ti 3d": 74, "Br 4p": 16, "C 2p": 6, "H 1s": 1, "the rest": 3}, "shares_of_the_highest_filled_state_percent": {"C 2p": 47, "Br 4p": 36, "Ti 3d": 11, "H 1s": 4, "the rest": 1}, "shares_of_the_lowest_empty_state_percent": {"Ti 3d": 75, "Br 4p": 16, "C 2p": 6, "H 1s": 1, "the rest": 3}}, "structure": {"cell": {"a": 6.742, "b": 8.427, "c": 10.985, "alpha": 93.53, "beta": 95, "gamma": 113.28}, "sites": [["Ti", "2i", 0.0486, 0.1962, 0.2169], ["C", "2i", 0.1894, 0.5219, 0.7393], ["C", "2i", 0.2341, 0.7073, 0.7739], ["C", "2i", 0.2492, 0.7867, 0.8939], ["C", "2i", 0.2727, 0.8384, 0.6919], ["C", "2i", 0.2913, 0.8157, 0.5587], ["C", "2i", 0.2941, 0.9642, 0.8863], ["C", "2i", 0.3112, 0.9977, 0.7618], ["C", "2i", 0.3735, 0.1707, 0.715], ["H", "2i", 0.0647, 0.4648, 0.6604], ["H", "2i", 0.138, 0.445, 0.8159], ["H", "2i", 0.2043, 0.6806, 0.5203], ["H", "2i", 0.2252, 0.7207, 0.976], ["H", "2i", 0.2303, 0.8959, 0.5056], ["H", "2i", 0.2735, 0.1665, 0.6302], ["H", "2i", 0.3086, 0.0587, 0.9615], ["H", "2i", 0.3375, 0.5119, 0.7135], ["H", "2i", 0.3608, 0.2643, 0.7835], ["H", "2i", 0.4629, 0.8534, 0.5467], ["H", "2i", 0.4573, 0.7812, 0.3045], ["Br", "2i", 0.1455, 0.9518, 0.2061], ["Br", "2i", 0.2416, 0.3513, 0.4104], ["Br", "2i", 0.2592, 0.3781, 0.0749]], "relaxed_in": "r²SCAN+rVV10", "starting_structure": "a measured one from the Crystallography Open Database"}, "ground_state": {"method": "r²SCAN+rVV10", "program": "our DFT code", "energy_above_hull_meV_per_atom": 53, "magnetic_order": "none"}, "notes_on_the_results": {"notes": ["Part of Ti 3d lies far down, among the s bands, which pull its lower mark down to −6.8 eV, and can pull its centre too, which comes out at −1.94 eV, so neither is given as a value.", "Part of C 2p lies far down, among the s bands, which pull its lower mark down to −9.9 eV, and can pull its centre too, which comes out at −4.65 eV, so neither is given as a value."]}, "run_times": {"this_property": ["Our DFT code, r²SCAN+rVV10 single point with density of states (46 atoms, 48 k-points, 360-point k-mesh for the density of states): 2.0 min on 16 vCPUs (Intel Xeon)."]}}